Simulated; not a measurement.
{"defect": "a vacancy of O", "passivant": "2 F", "place": "1.2 Å into the amorphous Al₂O₃ from interface 1, amorphous InGaZnO₄ under amorphous Al₂O₃", "stack": "amorphous Al₂O₃ on amorphous InGaZnO₄", "series": ["the passivants of one O vacancy (at O101, a vacancy of O) in a stack of amorphous Al₂O₃ on amorphous InGaZnO₄, by the passivant", "2 F at the O vacancy of amorphous Al₂O₃ in a stack of amorphous Al₂O₃ on amorphous InGaZnO₄, by its depth at interface 1, amorphous InGaZnO₄ under amorphous Al₂O₃", "2 F, at the vacancy that O101 leaves in a stack of amorphous Al₂O₃ on amorphous InGa₃Zn₂O₈, and in stacks made from the same glass, by the channel's share of In among In and Ga"], "model": "The clean cell has 270 atoms and is 11.0 × 11.0 Å in the plane. It repeats 14 Å of amorphous InGaZnO₄ and 11 Å of amorphous Al₂O₃, with no vacuum. The periodic stack has 14 Å of amorphous InGaZnO₄ and 11 Å of amorphous Al₂O₃, with two abrupt interfaces and no hydrogen. Both glasses were melted and quenched together, with walls to keep their cations from mixing, on the learned potential NEP89, and then annealed on the learned potential PET-MAD, while a restraint kept the layers from polarising along the normal. This one was chosen from 8 that r²SCAN relaxed, by their energies, gaps, built-in fields and odd coordinations. r²SCAN aged it by keeping whichever of 630 local disturbances lowered it, and relaxed its atoms and its period at a fixed area. The disorder of so small a cell leaves a built-in field of about 0.4 V/nm in the amorphous InGaZnO₄, in r²SCAN. It is one model of many possible local structures.", "method": "Plane-wave PAW DFT in our DFT code, with waves that fade out about a cutoff of 510 eV and end at 561, the one k-point (¼, ¼, ¼) and 0.01 eV of Gaussian smearing. The meta-GGA r²SCAN and the screened hybrid HSE06 each relaxed all the atoms, at a fixed lattice. The learned potential PET-MAD, which knows no charge, relaxed 58 starts of the bare defect and 60 with the passivant, and proposed their forms. Rough neutral single points, and then the relaxed states' orbitals, suggested which charges could be stable with the Fermi level between about 0.1 and 4.2 eV on HSE06's scale below. No charge past ±4 was tried, nor past ±2 in a cell that differs from the clean one only by an O atom or an added H. r²SCAN relaxed the likeliest forms, and any that were built by rule, with the charge +2, +1 or 0 when bare and +2, +1 or 0 with the passivant. In each charge that the bare defect or the passivated one held, it also relaxed any new form among the lowest two that another learned potential found from those forms and 32 or more distortions. For the bare and the passivated defect that search had two rounds, whose starts and forms are counted together, repeats included. The second had more and other distortions, and handed up to twice as many forms to r²SCAN. HSE06 relaxed the lowest of them, and further starts. Each charge's lowest state was then solved again with a free spin and a search for lower electronic states. A charge counts only if it stays at the defect, and its periodic images are removed by this study's own solution of Komsa and Pasquarello's model for layered dielectrics. The single points are only of the charges that HSE06 holds. So small a cell can't show a shallow level. A layer's band edges are calculated apart, in the same functional on a k-mesh, and lined up by the potential at its inner atoms. They are the bulk material's, and lack a thin layer's confinement, though a monolayer's are those of the lone sheet. A crystal's have r²SCAN's shift from spin–orbit coupling, which nothing else has, and a glass's lie in the tails of its bands. No energy has vibrations or temperature.", "known_errors": "Against 10 measured activation energies of H₂'s reaction with dangling bonds and of the H's loss, with zero-point terms, HSE06 was 0.35 eV off on average (16% of their size). That missed our marks, but beat predicting no change between like cases. The others' mean misses were: HISS 0.36 eV (17%), r²SCAN 0.39 eV (18%). At the Si and Ge of a channel, its barriers counted from H₂ in the gas were on average 0.33 eV too low (21%), and its energies to free an H atom 0.48 eV too high (18%). Some of the measured barriers count from H₂ dissolved in the oxide, which could move that first error by 0.1 eV (6%) either way. Those are all in Si, SiGe, SiC or SiO₂, and no other material's, passivant's or step's energy was checked. r²SCAN's anharmonic X–H stretches were on average 2.6% from 12 measured ones, some of them on free surfaces. That failed our check, as it did no better between like cases than predicting no change. Against 10 measured levels of dangling bonds at Si and SiC under SiO₂, HSE06 was 0.58 eV off on average (28% of the gap). That failed our check, as it did no better between like cases than predicting no change. On Si its +1/0 levels were on average 0.31 eV too low (28%), and its 0/−1 levels 0.13 eV too high (12%). On SiC those of a C adatom over a second-layer C, which may not be the measured centre, were 2.01 eV too high (62%). Against 46 measured levels of main-group defects in bulk crystals, placed in the middle of such stacks' channels, HSE06 gave a value for 43, and was 0.13 eV off on average (7% of the gap). That missed our marks, but beat predicting no change between like cases. Against 24 measured levels of transition metals placed likewise, HSE06 was 0.18 eV off on average (13% of the gap). That passed our check. Against 9 measured levels in insulators, which are less surely assigned, HSE06 gave a value for 7, and was 0.54 eV off on average (8% of the insulator's calculated gap), mostly too low. That missed our marks, but beat predicting no change between like cases. Against 36 measured valence offsets at insulators, HSE06 was 0.73 eV off on average (36% of their size), mostly too low. That missed our marks, but beat predicting no change between like cases. HSE06's isotropic hyperfine couplings were a median of 22% from 9 measured ones. That missed our marks, but beat predicting no change between like cases. This stack's HSE06 barrier for holes from amorphous InGaZnO₄ into amorphous Al₂O₃, as a mean over its interfaces, is 1.21 eV (127%) under one laboratory's measurement, and has the opposite sign, so which side's band edge is the higher is probably wrong here. A 4×4 k-mesh moved r²SCAN's formation energies of seven defects by up to 0.03 eV (about 1%) in a stack on Si that is 12 Å wide, and a Si vacancy's by 0.18 eV (about 5%) in one of 11 Å. The search for forms had one round unless the method says two, and it can miss a lower one, above all in a glass. After one round, a harder search put some charge over 0.1 eV lower in r²SCAN in 18 of 70 random defects, by 0.55 eV on average (19% of those formation energies) and up to 1.3. After two, a third round did so in 8 of 50 others, by 0.47 eV on average (23% of those formation energies) and up to 1.0. A state with fewer than two unpaired electrons had our DFT code's light search for lower electronic states, and its standard one lowered none of 180 such states. In 139 defects, VASP's r²SCAN levels on the same structures differed by 0.02 eV on average (0.8% of the first layer's HSE06 gap). In 73 cases drawn at random, a wider search from another seed found a passivated form over 0.1 eV lower in r²SCAN for 21, by up to 3.44 eV (74% of its binding energy). In 69 cases, VASP's r²SCAN binding energy on the same structures differed by 0.03 eV on average (0.5%).", "notes": ["The lone interstitial: In HSE06's charge −1 it brings the new bonds In21–O72, In39–O117, Al150–F271, Al154–O199, Al162–O239 and Al183–F271.", "In HSE06 the valence band of amorphous Al₂O₃ reaches into the gap of amorphous InGaZnO₄, to 0.35 eV, so a level or a Fermi level under that lies in that band.", "Bare: In HSE06 these atoms have left their sites in the clean stack, by up to 1.8 Å: in charge +2, +1 and 0, Al178. The energies and levels of such a charge include that rearrangement.", "Bare: In charge +2 the atoms ended in different forms in HSE06 and r²SCAN, so part of their difference is one of structure.", "Bare: In HSE06's charge +2, +1 and 0 the stack has rebonded well beyond the defect, and an atom over 5 Å away has moved by over 1 Å. Its energy and levels include that rearrangement.", "Bare: No vacancy was annealed. An ionic glass can close up around an ionised one, so charge +2 may reach lower forms, which would raise its levels. In two bulk cells of amorphous IGZO, anneals gained 0.5 to 0.9 eV, though much of that may have been the glass's own ageing.", "Bare: The defect may have further levels in its own layer's wider gap, since a charge whose orbital lies in the bands of amorphous InGaZnO₄ can't be kept on it here.", "Bare: At a level outside the gap of amorphous InGaZnO₄, one of the two charges would in time give its carrier to those bands. It stays at the defect here, since this thin cell's gap is wider or its own atoms hold it.", "With the passivant: Other charges were tried only in r²SCAN, which gave none that HSE06 took up. This cell can't show a shallow level.", "With the passivant: The defect may have further levels in its own layer's wider gap, since a charge whose orbital lies in the bands of amorphous InGaZnO₄ can't be kept on it here.", "With the passivant: In charge 0 it lies 2.3 Å into the amorphous Al₂O₃ from interface 1, amorphous InGaZnO₄ under amorphous Al₂O₃.", "Bare: In HSE06's charge +2, +1 and 0 the atoms that have moved or rebonded reach nearly or right across the cell, so that form may need its own periodic images. "], "conventions": "Edges, levels and orbitals count from each functional's own valence edge of amorphous InGaZnO₄, where that layer comes nearest to the bare defect, though a lone interstitial inside that layer counts from the edge at its own place. A built-in field makes that edge vary with depth, which moves any energy that changes the charge. A binding energy is what it takes to remove the passivant, and a reaction energy is negative where passivation gives energy off. An energy at an edge or at mid-gap has the Fermi level there in amorphous InGaZnO₄, and each defect in its lowest held charge. Atoms keep their numbers in the clean stack, added ones follow those, and z runs across the layers. Each near atom is at its periodic image nearest the defect, so a bond may cross the cell's edge. An IAO charge is an atom's charge in our DFT code's intrinsic atomic orbitals.", "band_edges_eV": {"HSE06": {"amorphous InGaZnO₄": {"valence": 0.0, "conduction": 2.62}, "amorphous Al₂O₃": {"valence": 0.35, "conduction": 5.78}}, "HISS": {"amorphous InGaZnO₄": {"valence": 0.0, "conduction": 3.55}, "amorphous Al₂O₃": {"valence": 0.28, "conduction": 6.79}}, "TASK": {"amorphous InGaZnO₄": {"valence": 0.0, "conduction": 2.47}, "amorphous Al₂O₃": {"valence": 0.25, "conduction": 6.36}}, "r²SCAN": {"amorphous InGaZnO₄": {"valence": 0.0, "conduction": 1.51}, "amorphous Al₂O₃": {"valence": 0.32, "conduction": 4.69}}}, "binding_energy_eV": {"against 2 free F atoms": {"with both in charge 0": {"HSE06": 9.37, "HISS": 9.96, "r²SCAN": 9.68}, "at the valence edge": {"HSE06": 2.93, "HISS": 2.25, "r²SCAN": 5.09}, "at mid-gap": {"HSE06": 5.56, "HISS": 5.8, "r²SCAN": 6.6}, "at the conduction edge": {"HSE06": 8.18, "HISS": 9.35, "r²SCAN": 8.11}}, "against 2 separate atoms of interstitial F, as found at one place 4.2 Å into the amorphous Al₂O₃": {"at the valence edge, where HSE06 gives that the charge −1": {"HSE06": 0.63, "r²SCAN": 0.33}, "at mid-gap, where HSE06 gives that the charge −1": {"HSE06": 0.63, "r²SCAN": 0.33}, "at the conduction edge, where HSE06 gives that the charge −1": {"HSE06": 0.63, "r²SCAN": 0.33}}}, "reaction_energy_at_mid-gap_eV": {"exchanging atoms with F₂ molecules": {"HSE06": -4.0, "HISS": -4.5, "r²SCAN": -4.89}, "from 2 HF, giving off H₂": {"HSE06": 1.81, "HISS": 1.58, "r²SCAN": 0.75}}, "effect on the gap of amorphous InGaZnO₄": {"bare, it has the charge +2 across the gap, as a fixed charge or an ionised donor; with the passivant, it is neutral across the gap": ["HSE06", "HISS", "r²SCAN"]}, "lowest_held_charges_as_the_Fermi_level_rises_through_that_gap": {"bare": {"HSE06": ["+2"], "HISS": ["+2"], "TASK": ["+2", "0"], "r²SCAN": ["+2"]}, "passivated": {"HSE06": ["0"], "HISS": ["0"], "r²SCAN": ["0"]}}, "charge_transition_levels_eV": {"bare": {"+2/+1, which are never the lowest together in HSE06": {"HSE06": 4.08, "HISS": 4.78, "TASK": 3.06, "r²SCAN": 3.09}, "+2/0": {"HSE06": 3.22, "HISS": 3.86, "TASK": 2.36, "r²SCAN": 2.3}, "+1/0, which are never the lowest together in HSE06": {"HSE06": 2.37, "HISS": 2.94, "TASK": 1.67, "r²SCAN": 1.51}}, "passivated": "No deep level was found."}, "agreement_of_the_functionals": {"spread_of_the_binding_energy_at_mid-gap": "1.04 eV, or 19% of HSE06's binding energy", "all_give_the_reaction_with_the_elements_one_sign": true, "all_give_one_effect_on_the_gap": true}, "bare_at_mid-gap_in_HSE06": [{"charge": "+2", "net_spin_moment_mu_B": 0, "atoms": [{"atom": "Al178", "bonds_angstrom": {"O264": 1.693, "O262": 1.743, "O259": 1.784, "O260": 1.801}, "bond_angles_degrees": [96.7, 97.4, 103.1, 113.6, 120.4, 121.5], "iao_charge": 1.33, "iao_charge_in_the_clean_stack": 1.35}, {"atom": "Al164", "bonds_angstrom": {"O137": 1.738, "O240": 1.765, "O215": 1.798, "O202": 1.97}, "bond_angles_degrees": [84.2, 106.4, 108.8, 112.0, 120.4, 124.7], "iao_charge": 1.38, "iao_charge_in_the_clean_stack": 1.37}, {"atom": "Ga11", "bonds_angstrom": {"O193": 1.834, "O106": 1.84, "O264": 1.858, "O216": 1.87}, "bond_angles_degrees": [84.0, 89.2, 111.6, 113.4, 120.7, 141.5], "iao_charge": 1.13, "iao_charge_in_the_clean_stack": 1.11}, {"atom": "Ga12", "bonds_angstrom": {"O74": 1.836, "O83": 1.848, "O268": 1.917, "O119": 1.925}, "bond_angles_degrees": [85.6, 87.9, 97.0, 115.5, 135.5, 139.1], "iao_charge": 1.15, "iao_charge_in_the_clean_stack": 1.11}, {"atom": "O259", "bonds_angstrom": {"Al178": 1.784, "Al168": 1.817, "Al180": 1.858}, "bond_angles_degrees": [96.8, 125.6, 134.0], "iao_charge": -0.89, "iao_charge_in_the_clean_stack": -0.88}, {"atom": "Ga14", "bonds_angstrom": {"O84": 1.841, "O266": 1.9, "O260": 1.919, "O138": 1.99, "O62": 2.28}, "iao_charge": 1.1, "iao_charge_in_the_clean_stack": 1.07}, {"atom": "O264", "bonds_angstrom": {"Al178": 1.693, "Ga11": 1.858, "Zn44": 2.12}, "bond_angles_degrees": [92.8, 111.2, 150.9], "iao_charge": -0.94, "iao_charge_in_the_clean_stack": -0.95}, {"atom": "In25", "bonds_angstrom": {"O106": 2.062, "O225": 2.131, "O117": 2.148, "O229": 2.176, "O134": 2.321}, "iao_charge": 1.3, "iao_charge_in_the_clean_stack": 1.31}], "distances_across_the_defect_angstrom": {"Al178–Ga11": 3.44, "Al164–Ga11": 4.63, "Al178–Al164": 5.71}, "new_bonds_angstrom": {"Ga11–O264": 1.86, "Ga14–O62": 2.28, "Ga14–O266": 1.9, "In25–O134": 2.32, "Zn44–O104": 2.25, "Zn59–O130": 2.07, "O105–Al153": 1.9, "O113–Al149": 1.99, "O122–Al146": 1.8, "O122–Al157": 1.89, "Al164–O202": 1.97, "Al178–O259": 1.78, "Al178–O260": 1.8}, "broken_bonds_angstrom": {"Ga12–O259": 2.57, "Ga14–O264": 3.78, "In25–O122": 3.29, "In38–O241": 3.1, "Zn59–O266": 3.71, "O98–Al154": 2.91, "O113–Al146": 3.79, "O122–Al178": 3.7, "Al157–O260": 3.11}, "largest_move_of_a_host_atom_angstrom": {"within 5 Å": 1.85, "beyond": 1.48}, "included_correction_for_periodic_images_eV": 0.37}], "passivated_in_HSE06": [{"charge": "0", "net_spin_moment_mu_B": 0, "atoms": [{"atom": "F271", "bonds_angstrom": {"Al178": 1.743, "Ga11": 1.932}, "bond_angles_degrees": [111.7], "iao_charge": -0.47}, {"atom": "F272", "bonds_angstrom": {"Al164": 1.846, "Al161": 2.011}, "bond_angles_degrees": [152.5], "iao_charge": -0.52}, {"atom": "Al178", "bonds_angstrom": {"O262": 1.74, "O122": 1.742, "O264": 1.743, "F271": 1.743}, "bond_angles_degrees": [96.8, 108.8, 109.0, 112.2, 114.4, 115.3], "iao_charge": 1.4, "iao_charge_in_the_clean_stack": 1.35}, {"atom": "Al164", "bonds_angstrom": {"O137": 1.744, "O215": 1.776, "O240": 1.784, "F272": 1.846}, "bond_angles_degrees": [88.1, 93.7, 102.4, 107.0, 115.4, 149.9], "iao_charge": 1.4, "iao_charge_in_the_clean_stack": 1.37}, {"atom": "Ga11", "bonds_angstrom": {"O193": 1.787, "O216": 1.796, "O106": 1.833, "F271": 1.932}, "bond_angles_degrees": [88.0, 104.1, 104.6, 107.0, 120.3, 129.5], "iao_charge": 1.16, "iao_charge_in_the_clean_stack": 1.11}], "distances_across_the_defect_angstrom": {"Al178–Ga11": 3.04, "Al164–Ga11": 4.49, "Al178–Al164": 4.69}, "new_bonds_angstrom": {"Ga11–F271": 1.93, "Al161–F272": 2.01, "Al164–F272": 1.85, "Al178–F271": 1.74}, "largest_move_of_a_host_atom_angstrom": {"within 5 Å": 1.39, "beyond": 0.11}, "included_correction_for_periodic_images_eV": -0.01, "near_atoms_angstrom": {"F271": [0.19, -1.13, -1.34], "O137": [-0.86, -0.35, 1.51], "Al164": [-0.89, 1.28, 0.9], "O215": [0.65, 1.87, 0.23], "O240": [-2.04, 1.17, -0.46], "Al178": [1.15, -2.53, -0.93], "O216": [0.78, 1.49, -2.55], "Ga11": [0.84, -0.26, -2.94], "Al145": [-0.02, -0.88, 3.0], "Al154": [2.19, 1.99, 1.06], "F272": [-0.39, 2.02, 2.52], "O122": [2.69, -2.0, -0.32], "O262": [0.42, -3.6, 0.23], "O106": [2.66, -0.18, -2.72], "O202": [-2.55, 2.87, 1.33], "O71": [0.9, 0.38, 3.96], "O264": [1.2, -3.22, -2.53], "O79": [2.36, 2.41, 2.76], "O193": [0.14, -1.15, -4.33], "Al161": [0.88, 2.23, 4.06], "O217": [0.84, 4.07, 3.8], "O255": [-0.78, 2.22, 5.14], "O125": [-1.68, 4.42, 3.45], "Al175": [-2.18, 3.13, 4.53]}}], "higher_forms_with_the_passivant": {"charge 0": {"r²SCAN": [{"eV_higher": 0.24, "net_spin_moment_mu_B": 0, "new_bonds_angstrom": {"Ga11–F272": 1.96, "Al164–F271": 1.79, "Al178–F271": 1.88, "Al178–F272": 1.91}}, {"eV_higher": 0.32, "net_spin_moment_mu_B": 0, "new_bonds_angstrom": {"In25–O204": 2.32, "In39–O117": 2.23, "Al154–F272": 1.87, "Al161–F272": 1.92, "Al164–F271": 1.95, "Al178–F271": 1.84}, "broken_bonds_angstrom": {"In25–O117": 2.64, "In39–O72": 3.03, "O82–Al171": 2.6}}]}}, "charges_tried_and_not_held_with_the_passivant": {"r²SCAN": {"+2": "a hole lay in the stack's own filled states, wholly or in part", "+1": "the charge or a change of bonds went elsewhere in the stack"}}, "run_times": ["r²SCAN relaxation in our DFT code, 65 runs (269 to 271 atoms): 71 to 960 s each on 16 vCPUs (AMD EPYC, Intel Xeon).", "search of the defect's forms with the learned potential PET-MAD, 6 runs (269 to 271 atoms): 228 to 638 s each on 16 vCPUs (AMD EPYC, Intel Xeon).", "r²SCAN single point with a search for lower states in our DFT code, 9 runs (269 to 271 atoms): 120 to 575 s each on 16 vCPUs (AMD EPYC, Intel Xeon).", "r²SCAN rough single points on the proposed forms in our DFT code, 15 runs (269 to 271 atoms): 63 to 221 s each on 16 vCPUs (AMD EPYC, Intel Xeon).", "relaxations with a learned potential, and not DFT, 10 runs (269 to 271 atoms): 10 to 18 s each on one shared H100.", "HSE06 relaxation in our DFT code, 5 runs (269 to 270 atoms): 16 to 31 s each on one H200.", "HSE06 single point with a search for lower states in our DFT code, 4 runs (269 to 271 atoms): 33 to 77 s each on one H200.", "HSE06 single point with a search for lower states in our DFT code (269 atoms): 37 s on one H100.", "HISS single point with a search for lower states in our DFT code, 2 runs (269 to 270 atoms): 60 to 63 s each on one H100.", "HISS single point with a search for lower states in our DFT code, 3 runs (269 to 271 atoms): 57 to 70 s each on one H200.", "TASK single point with a search for lower states in our DFT code, 4 runs (269 to 270 atoms): 129 to 219 s each on 16 vCPUs (AMD EPYC, Intel Xeon).", "HSE06 relaxation in our DFT code, 2 runs (271 atoms): 282 to 332 s each on 16 vCPUs (AMD EPYC).", "HSE06 single point with a search for lower states in our DFT code (271 atoms): 622 s on 32 vCPUs (AMD EPYC)."]}